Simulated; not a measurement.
{"formula": "Hf3O3N2", "space_group": "Cm", "property": "point defect", "of": {"defect": "Ce on Hf's site", "site": ["Hf", "2a", 0.7164, 0, 0.8716]}, "method": {"name": "r²SCAN supercell at one k-point, searched from several starting structures in PBEsol, corrected for its size, and set against HSE06's band edges", "program": "VASP 6.6.1, with our DFT code for the band edges and the permittivity, and pydefect 0.10.1 for the correction", "known_error": "Levels of a 4f shell weren't checked against measurement, but in r²SCAN Eu's lay 1.1 and 2.9 eV nearer the valence band, in two crystals, than an empirical model of spectra puts them; formation energies were 0.5 eV off for Schottky and Frenkel pairs, nearly all in halides, and a like calculation of neutral oxygen vacancies was 0.8 eV off."}, "notes": ["The band edges are HSE06's, by our DFT code, 4.4 eV apart. Aligned by the mean electrostatic potential, HSE06's valence-band top lies 0.47 eV below r²SCAN's, and its conduction-band bottom 0.34 eV above r²SCAN's, whose gap is 3.62 eV with the supercell's settings. These values leave out spin–orbit coupling, which narrows the ground state's gap by 0.03 eV. Unless it is said below, a deep level stays put while those edges move, so its depth changes by that edge's shift.", "Where Ce has a partly filled d or f shell, its levels are less sure, since r²SCAN misplaces such a shell. Spin–orbit coupling is left out, though it is strong in the f shell of Ce.", "An electron that might trap itself beside it wasn't sought. Only the nearest neighbours are listed, so longer bonds may be left out.", "The remaining notes are on the crystal's structure and ground state.", "The gap in r²SCAN is typically 20 to 30% too narrow, by our tests."], "caution": "Some of these results are doubtful; see the notes after them.", "structure": {"cell": {"a": 10.465, "b": 4.037, "c": 10.541, "beta": 90.37}, "sites": [["Hf", "2a", 0, 0, 0], ["Hf", "2a", 0.0023, 0, 0.378], ["Hf", "2a", 0.0527, 0, 0.6809], ["Hf", "2a", 0.6686, 0, 0.1891], ["Hf", "2a", 0.7135, 0, 0.5004], ["Hf", "2a", 0.7164, 0, 0.8716], ["O", "2a", 0.1076, 0, 0.1846], ["O", "2a", 0.1689, 0, 0.866], ["O", "2a", 0.8147, 0, 0.3211], ["O", "2a", 0.8191, 0, 0.0563], ["O", "2a", 0.9043, 0, 0.5531], ["O", "2a", 0.9083, 0, 0.8248], ["N", "2a", 0.1591, 0, 0.5114], ["N", "2a", 0.5565, 0, 0.3553], ["N", "2a", 0.5621, 0, 0.0102], ["N", "2a", 0.6225, 0, 0.6931]], "relaxed_in": "r²SCAN", "starting_structure": "a calculated one from the Alexandria database"}, "values": {"stable_charges": null, "transition_levels": null, "formation_energy_with_fermi_level_at_valence_band_top_eV": null, "formation_energy_with_fermi_level_in_mid_gap_eV": null}, "ground_state": {"method": "r²SCAN", "program": "our DFT code", "energy_above_hull_meV_per_atom": 20, "magnetic_order": "none"}, "notes_on_the_results": {"notes": ["Charges from +2 to −2 were calculated, in a supercell of 80 atoms whose images lie 10.5 Å apart. There, at one mean-value k-point, away from Γ, VASP relaxed 16 defect structures with PBEsol, and then, with r²SCAN, the best at each charge that the defect held. A relaxation stops, often at its first step in the second functional, once it is predicted to gain under 4 meV more in the first or 8 meV in the second, and that gain is counted. One that runs out of steps may have up to 50 meV left. The size correction (after Kumagai and Oba) uses a static permittivity of 12 to 22 by axis. Of three sites it is on the one that is lowest at a charge of 0, by 0.06 and 0.12 eV in PBEsol. Its other charges were started only there, and on another site its levels may differ. Of the six sites that Hf has, only three were calculated.", "The defect's levels aren't settled, since the search for a trapped hole found only one that has at most a quarter of its orbital on any one atom, and whose depth this method can't give. Such a carrier can still be a small polaron that one atom shares with its neighbours. By r²SCAN or r²SCAN+rVV10, with the self-interaction taken out, most that we examined had over two thirds of their orbital on seven atoms.", "What follows is what came out all the same, and none of it is settled. As the Fermi level rises through the gap, the defect's charge goes from 0 to −1. (0/−1) lies 2.65 eV above the valence-band top and 1.78 eV below the conduction-band bottom.", "At a charge of 0, it has 4 O at 2.17 to 2.33 Å and 2 N at 2.24 to 2.32 Å, where Hf had 4 O at 2.07 to 2.22 Å and 2 N at 2.12 to 2.18 Å. At a charge of −1, with one unpaired electron and 95% of the atoms' spin on one Ce, it has 4 O at 2.22 to 2.43 Å and 2 N at 2.36 to 2.47 Å, where Hf had 4 O at 2.07 to 2.22 Å and 2 N at 2.12 to 2.18 Å.", "Formation energy, not settled: 1.45 eV with the Fermi level in mid-gap (1.45 eV at the valence-band top and −0.33 eV at the conduction-band bottom), under the conditions of growth that favour the defect most, with chemical potentials, counted from the elements at 0 K, of −3.33 eV for Ce and −3.06 eV for Hf, in equilibrium with N₂ gas at 1000 K and 1 bar, solid Hf₂ON₂ from the Materials Project and solid Ce₂Hf₂O₇ (structure by analogy). Where the energy is below zero, the defect would form until it had moved the Fermi level. These energies put the crystal 1 meV per atom above its competing phases of other formulas, which is within the functional's error, so it is taken as level with them, which narrows the chemical potentials' range or fixes them.", "At a charge of −1 the defect can capture a hole from the valence-band top, which frees 2.65 eV. Its luminescence isn't settled, since its levels aren't, so these numbers are only for information. The atoms then move, by 1.6 amu^½ Å in mass-weighted distance, and give 0.77 eV to phonons, so the emission peaks at 1.88 eV. Of that relaxation, 0.25 eV is the correction for the cell's size, mostly for the ions' polarisation beyond it. The motion and its forces are only those within the cell. By the forces that set off that motion, the phonons' mean energy is 69 meV, and so the Huang–Rhys factor is 11. That makes the band 0.54 eV wide at half its height in the cold, and 0.58 eV at 300 K. The two states' parabolas cross 1.2 eV up, which is the classical barrier to capture without light. Any error in HSE06's gap passes into these energies.", "These further numbers aren't settled. At a charge of +1 the search for a trapped hole found one that is bound by 0.30 eV, but only 23% of it lies on its leading atom. The distortion that traps the hole costs 0.46 eV, so that its light would peak at 3.67 eV.", "The remaining notes are on the crystal's structure and ground state.", "The crystal lies 20 meV per atom above another structure of this formula, one from our own calculations in space group Cmc2_1."]}, "run_times": {"this_property": ["Our DFT code, r²SCAN single point (16 atoms, 48 k-points): 20 s on 4 vCPUs (AMD EPYC).", "Our DFT code, HSE06 single point with band energies (16 atoms, 24 k-points, bands at 3 k-points): 87 s on 16 vCPUs (AMD EPYC).", "Our DFT code, r²SCAN single point with band energies (16 atoms, 98 k-points, bands at 4 k-points): 25 s on 4 vCPUs (AMD EPYC).", "Our DFT code, r²SCAN DFPT Γ-point phonons, permittivity and Born charges with their ground state (16 atoms, 48 k-points, further k-points of its own for the field's response): 89 s on 16 vCPUs (AMD EPYC).", "pydefect, finite-size charge corrections, 24 runs: 2 to 7 s each on 4 vCPUs, summing to 68 s.", "Its runs, timed or not, include those on the perfect crystal, and any on an element, but not those behind its hull of competing phases."]}}